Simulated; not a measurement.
{"formula": "CsHoCoSe3", "space_group": "Cmcm", "property": "dielectric response", "method": {"name": "r²SCAN+rVV10 finite displacements for the vibrations and the Born charges, by forces and Berry phases, and PBEsol+U (U = 3.32 eV on Co) perturbation theory for the electronic permittivity, at 0 K, in its magnetic order and averaged over that order's domains", "program": "our DFT code", "known_error": "In our tests on magnetic insulators, nearly all with a U, PBEsol's electronic permittivity on its own structures was typically 17% above the measured one (17 crystals, whose mean errors ran from 5 to 40%), and in CrN, where it stood in as it does here, both permittivities were about 35% above those of one measured film, but no tested crystal had 4f in the core."}, "notes": ["The indices and the reflectance, at normal incidence, hold well below the gap and above the vibrations, and the polarisability is by Clausius and Mossotti's relation. A single permittivity is a mean over directions, and the single index and the reflectance follow from the mean electronic permittivity. The principal indices are listed lowest first, and the birefringence is their spread.", "Tensors have x along a and y in the plane of a and b, and a Born tensor is that of the atom at its site's listed position, with a row for each direction of the field. An element's sites are numbered in the structure's order.", "The listed frequencies are harmonic, at Γ and transverse, with each degenerate set given once. Stability away from Γ wasn't calculated.", "The remaining notes are on the crystal's structure and ground state.", "Ho is calculated as trivalent, with its 4f electrons held in the core, so their moment and levels are left out. Its PAW file is pslibrary's, regenerated with an added f projector that was set by agreement with VASP.", "r²SCAN's large moments can open a gap in a chalcogenide or pnictide of Fe, Co or Ni that is really a metal, as FeSe is, though a real gap may also be over twice as wide.", "r²SCAN+rVV10 can choose the wrong magnetic order, or give one to a crystal that really has none."], "caution": "Some of these results are doubtful; see the notes after them.", "structure": {"cell": {"a": 4.074, "b": 15.809, "c": 10.758}, "sites": [["Cs", "4c", 0, 0.2598, 0.25], ["Ho", "4a", 0, 0, 0], ["Co", "4c", 0, 0.5356, 0.25], ["Se", "4c", 0, 0.9468, 0.25], ["Se", "8f", 0, 0.3824, 0.5618]], "relaxed_in": "r²SCAN+rVV10", "starting_structure": "a calculated one from the Materials Project"}, "values": {"static_permittivity": 13.0, "electronic_permittivity": 6.82, "ionic_permittivity": 6.14, "refractive_index": 2.61, "principal_refractive_indices": [2.162, 2.809, 2.812], "birefringence": 0.651, "reflectance_below_the_gap": 0.199, "electronic_polarisability_Å3_per_formula_unit": 27.3, "static_permittivity_tensor": [[14.7, 0, 0], [0, 7.08, 0], [0, 0, 17.1]], "electronic_permittivity_tensor": [[7.91, 0, 0], [0, 4.67, 0], [0, 0, 7.89]], "born_charges_e": [{"site": "Cs", "mean": 1.44, "tensor": [[1.09, 0, 0], [0, 1.99, 0], [0, 0, 1.23]]}, {"site": "Ho", "mean": 3.83, "tensor": [[4.93, 0, 0], [0, 1.5, 0.48], [0, 1.4, 5.08]]}, {"site": "Co", "mean": 1.04, "tensor": [[1.27, 0, 0], [0, 0.54, 0], [0, 0, 1.3]]}, {"site": "Se1", "mean": -2.06, "tensor": [[-2.51, 0, 0], [0, -0.96, 0], [0, 0, -2.72]]}, {"site": "Se2", "mean": -2.12, "tensor": [[-2.39, 0, 0], [0, -1.54, 0.06], [0, 0.13, -2.44]]}], "infrared_active_frequencies_cm-1": [35, 58, 60, 80, 80, 85, 90, 121, 136, 152, 161, 174, 184, 204, 238, 248], "permittivity_that_each_adds": [0.56, 0.01, 0.0, 0.0, 0.58, 0.71, 1.56, 0.01, 1.36, 0.4, 0.03, 0.11, 0.44, 0.2, 0.06, 0.09], "other_optical_frequencies_cm-1": [48, 50, 51, 53, 79, 80, 81, 129, 133, 136, 152, 157, 171, 189, 204, 223, 250], "highest_polar_longitudinal_frequency_cm-1": 255}, "ground_state": {"method": "r²SCAN+rVV10", "program": "our DFT code", "energy_above_hull_meV_per_atom": 0, "magnetic_order_without_4f_moments": "antiferromagnetic"}, "notes_on_the_results": {"notes": ["Perturbation theory here doesn't take r²SCAN with spin, so the electronic permittivity is PBEsol+U's, on the same structure. HSE06 gave no electronic permittivity. The response to a field didn't converge with the k-points of our usual mesh, and no finer one was run. So PBEsol stood in for HSE06, with a U of 3.32 eV on Co. In our tests PBEsol+U's value was 8 to 34% above HSE06's in seven magnets, and 81% in one with a narrow gap, so it doesn't compare well with another crystal's in HSE06.", "Of the 6.14 that the ions add to the mean permittivity, 1.56 comes from the vibration at 90 cm⁻¹ (kinetic energy 46% Se, 38% Ho and 15% Co), 1.36 from that at 136 cm⁻¹ (66% Se and 33% Ho) and 0.71 from that at 85 cm⁻¹ (48% Se, 28% Co and 21% Ho). The lowest vibration that adds 0.1 or more is at 35 cm⁻¹ (36% Cs, 34% Ho and 28% Se), and adds 0.56. The polar vibrations' mean frequency, weighted by what each adds and taken over inverse squares, is 80 cm⁻¹.", "The lowest optical vibration's kinetic energy is 36% Cs, 34% Ho and 28% Se, and the highest one's 65% Co and 35% Se.", "With so narrow a gap the electronic permittivity can be far off.", "The structure's symmetry forbids piezoelectricity.", "For comparison, the crystal was relaxed again and calculated wholly in PBEsol, with a U of 3.32 eV on Co, without dispersion forces. Its volume there is 0.8% smaller. Its gap on the k-mesh is then 1.04 eV. That gives a mean electronic permittivity of 6.89 and a static one of 13.8, with the lowest vibration at 30 cm⁻¹. That relaxation, and any run in PBEsol with phonons or Berry phases, count in this record's times, but not in its values."]}, "run_times": {"this_property": ["Our DFT code, r²SCAN+rVV10 finite-difference Γ-point phonons with their ground state (24 atoms, 45 k-points, spin-polarised): 99 min on 16 vCPUs (AMD EPYC).", "Our DFT code, r²SCAN+rVV10 single point with Berry-phase polarisation, 22 runs (24 atoms, 100 k-points, spin-polarised): 2.3 to 4.2 min each on 16 vCPUs (AMD EPYC), summing to 74 min.", "Our DFT code, HSE06 single point (24 atoms, 12 k-points, spin-polarised): 20 min on 16 vCPUs (AMD EPYC).", "Our DFT code, HSE06 DFPT permittivity and Born charges with their ground state (24 atoms, 12 k-points, spin-polarised): 2.4 h on 32 vCPUs (AMD EPYC).", "Our DFT code, PBEsol+U single point, 6 runs (24 atoms, spin-polarised): from 29 s (8 k-points, light settings) to 48 s (16 k-points) on 4 vCPUs (AMD EPYC), summing to 3.9 min.", "Our DFT code, PBEsol+U single point, 2 runs (24 atoms, 60 k-points, spin-polarised): 42 to 57 s each on 16 vCPUs (AMD EPYC).", "Our DFT code, PBEsol+U search for the lowest filling of the orbitals, 3 runs (24 atoms, 4 k-points, spin-polarised, light settings): 20 to 80 s each on 4 vCPUs (AMD EPYC), summing to 2.1 min.", "Our DFT code, PBEsol+U single point with band energies, 8 runs (24 atoms, 60 k-points, spin-polarised): from 40 s (bands at 10 k-points) to 1.8 min (bands at 69 k-points) on 16 vCPUs (AMD EPYC), summing to 9.8 min.", "Our DFT code, PBEsol+U DFPT permittivity and Born charges with their ground state (24 atoms, 45 k-points, 144-point k-mesh for the field's response in a reduced basis, spin-polarised): 15 min on 32 vCPUs (AMD EPYC).", "Our DFT code, PBEsol+U relaxation (24 atoms, 16 k-points, spin-polarised, 5 steps): 87 s on 16 vCPUs (AMD EPYC).", "Our DFT code, PBEsol+U DFPT Γ-point phonons, permittivity and Born charges with their ground state (24 atoms, 45 k-points, 144-point k-mesh for the field's response in a reduced basis, spin-polarised): 1.8 h on 32 vCPUs (AMD EPYC).", "Together these used 198 vCPU-hours."]}}